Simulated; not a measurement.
{"formula": "LaMn4Al8", "space_group": "I4/mmm", "property": "magnetic ordering temperature, exchange couplings and magnons", "method": {"name": "r²SCAN linear response, with a classical Monte Carlo", "program": "The DFT code and UppASD 6.0.2"}, "notes": ["The spins are turned slightly, with all the electrons free to relax, and the energy is mapped on E = −Σ J e·e over pairs of unit vectors, so a positive J favours parallel spins.", "The Curie–Weiss temperature is much rougher than an ordering temperature, and can have the wrong sign where couplings compete.", "A coupling's neighbours are the number of such pairs that an atom of its first site has, on average.", "The remaining notes are on the crystal's structure and ground state.", "A non-collinear magnetic order, of which none was calculated, may be lower.", "r²SCAN can give a metal moments that are too large, or that the real one lacks, and can choose the wrong order."], "caution": "Some of these results are doubtful; see the notes after them.", "structure": {"cell": {"a": 9.046, "c": 5.141}, "sites": [["La", "2a", 0, 0, 0], ["Mn", "8f", 0.25, 0.25, 0.25], ["Al", "8i", 0.3462, 0, 0], ["Al", "8j", 0.2736, 0.5, 0]], "relaxed_in": "r²SCAN", "starting_structure": "a calculated one from the Materials Project"}, "values": {"neel_temperature_K": 491, "mean_field_temperature_K": 750, "curie_weiss_temperature_K": -475, "model_keeps_the_order": true, "magnon_bandwidth_meV": 231, "fastest_magnon_speed_km_per_s": 67, "mean_spins_with_what_they_induce_μB": {"Mn": 2.81}, "chief_couplings": [{"pair": "Mn–Mn", "distance_Å": 2.57, "neighbours": 2, "spins": "opposed", "J_meV": -23.2}, {"pair": "Mn–Mn", "distance_Å": 4.52, "neighbours": 4, "spins": "opposed", "J_meV": -19.2}, {"pair": "Mn–Mn", "distance_Å": 5.14, "neighbours": 2, "spins": "parallel", "J_meV": -37.0}, {"pair": "Mn–Mn", "distance_Å": 5.2, "neighbours": 4, "spins": "parallel", "J_meV": 21.0}, {"pair": "Mn–Mn", "distance_Å": 5.2, "neighbours": 4, "spins": "parallel", "J_meV": -2.6}, {"pair": "Mn–Mn", "distance_Å": 6.4, "neighbours": 2, "spins": "parallel", "J_meV": 9.4}, {"pair": "Mn–Mn", "distance_Å": 6.4, "neighbours": 2, "spins": "parallel", "J_meV": -2.7}, {"pair": "Mn–Mn", "distance_Å": 6.89, "neighbours": 2, "spins": "opposed", "J_meV": 8.1}, {"pair": "Mn–Mn", "distance_Å": 6.89, "neighbours": 4, "spins": "opposed", "J_meV": -4.0}, {"pair": "Mn–Mn", "distance_Å": 6.89, "neighbours": 2, "spins": "opposed", "J_meV": -0.6}, {"pair": "Mn–Mn", "distance_Å": 8.21, "neighbours": 4, "spins": "parallel", "J_meV": 10.0}, {"pair": "Mn–Mn", "distance_Å": 8.21, "neighbours": 4, "spins": "parallel", "J_meV": 1.2}]}, "ground_state": {"method": "r²SCAN", "program": "dft", "energy_above_hull_meV_per_atom": 17, "magnetic_order": "antiferromagnetic"}, "notes_on_the_results": {"notes": ["With all its spins parallel, the crystal lies 9.5 meV per spin above this order in r²SCAN, which is far less than in the model. So its spins don't follow the model, and none of these values can be relied on.", "In this calculation it is a metal.", "All of one atom's couplings add up to: Mn +194 meV. In such a sum each counts as positive where it favours this order. The model fades them out between 12 and 24 Å, and each sum is of the faded ones, though the chief couplings are given whole. In the model, parallel spins lie 158 meV per spin above this order, with the structure held.", "In the model this order is stable against every small turn, so no spiral, canting or other order lies lower.", "Couplings that oppose this order cancel 50% of those that favour it. The Monte Carlo's figure is sensitive to errors in that share.", "The magnons are from linear spin-wave theory without anisotropy. The long waves' speed in the slowest direction couldn't be settled. The higher magnons would be broadened by the electrons' spin flips.", "The response is on a k-mesh of 250 points, with a smearing of 0.1 eV.", "A metal's distant couplings converge slowly. In our test on 142 metals of up to 16 atoms, by the force theorem, a k-mesh 1.5 times as fine, with the couplings faded out by 36 Å, changed the mean-field temperature by a median 1%. It changed those stiffnesses and magnon speeds that we would give as values by a median 3%, and one in ten by over 14%, and it reversed the order's stability against small turns in 9 of the metals.", "The remaining notes are on the crystal's structure and ground state.", "Against the structure on which the magnetic orders were first compared, the lowest one's relaxation strains the crystal by up to 1.7%."]}, "run_times": {"this_property": ["r²SCAN single point (26 atoms, 54 k-points, spin-polarised, light settings): 14 s on 4 vCPUs (AMD EPYC).", "r²SCAN single point with exchange couplings (26 atoms, 250 k-points, spin-polarised): 25 min on 16 vCPUs (Intel Xeon).", "UppASD, classical Heisenberg Monte Carlo temperature scan with the model's ground state and spin waves (8 spins and 4,424 couplings per cell, supercells of some thousands of spins): 4.7 min on 4 vCPUs (AMD EPYC).", "Together these used 7.1 vCPU-hours."]}}